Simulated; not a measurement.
{"formula": "C10H12F6O6", "space_group": "P2_1/c", "property": "electric field gradients and quadrupole couplings", "method": {"name": "r²SCAN+rVV10", "program": "dft", "known_error": "In our tests on 74 crystals, 83 quadrupole couplings of various elements lay typically 10% from the measured ones, and within 25% four times in five, though small ones can be far off."}, "notes": ["The gradients are for atoms at rest. Vzz is the tensor's principal value of largest size. A coupling is the size of eQVzz/h, for the isotope's tabulated quadrupole moment Q (Stone, IAEA, INDC(NDS)-0833, 2021). A site's number counts its element's sites in the structure's order.", "Our tests had no ²H. Where water or a CH₃, NH₃ or NH₄ group turns, a measured coupling is an average, and can be far smaller.", "The remaining notes are on the crystal's structure and ground state.", "In a crystal of molecules, the gap in r²SCAN+rVV10 was typically 35 to 45% narrower than by G₀W₀ in our tests."], "caution": "Some of these results are doubtful; see the notes after them.", "values": {"sites": {"C1": {"Vzz_1e21_V_per_m2": 5.38, "asymmetry": 0.09}, "C2": {"Vzz_1e21_V_per_m2": 0.78, "asymmetry": 0.76}, "C3": {"Vzz_1e21_V_per_m2": 3.34, "asymmetry": 0.84}, "C4": {"Vzz_1e21_V_per_m2": 3.0, "asymmetry": 0.76}, "C5": {"Vzz_1e21_V_per_m2": -4.18, "asymmetry": 0.01}, "H1": {"Vzz_1e21_V_per_m2": 2.65, "asymmetry": 0.08, "isotope": "2H", "quadrupole_coupling_size_MHz": 0.183, "highest_NQR_line_MHz": 0.141}, "H2": {"Vzz_1e21_V_per_m2": 2.73, "asymmetry": 0.04, "isotope": "2H", "quadrupole_coupling_size_MHz": 0.189, "highest_NQR_line_MHz": 0.143}, "H3": {"Vzz_1e21_V_per_m2": 2.67, "asymmetry": 0.07, "isotope": "2H", "quadrupole_coupling_size_MHz": 0.185, "highest_NQR_line_MHz": 0.142}, "H4": {"Vzz_1e21_V_per_m2": 2.75, "asymmetry": 0.03, "isotope": "2H", "quadrupole_coupling_size_MHz": 0.19, "highest_NQR_line_MHz": 0.144}, "H5": {"Vzz_1e21_V_per_m2": 2.44, "asymmetry": 0.06, "isotope": "2H", "quadrupole_coupling_size_MHz": 0.169, "highest_NQR_line_MHz": 0.129}, "H6": {"Vzz_1e21_V_per_m2": 3.34, "asymmetry": 0.18, "isotope": "2H", "quadrupole_coupling_size_MHz": 0.231, "highest_NQR_line_MHz": 0.184}, "O1": {"Vzz_1e21_V_per_m2": 15.3, "asymmetry": 0.29, "Vzz_axis": "at 31° to its shortest bond (to C)", "isotope": "17O", "quadrupole_coupling_size_MHz": 9.45, "highest_NQR_line_MHz": 2.79}, "O2": {"Vzz_1e21_V_per_m2": -14.5, "asymmetry": 0.03, "Vzz_axis": "at 90° to its shortest bond (to C)", "isotope": "17O", "quadrupole_coupling_size_MHz": 8.95, "highest_NQR_line_MHz": 2.69}, "O3": {"Vzz_1e21_V_per_m2": -17.2, "asymmetry": 0.94, "Vzz_axis": "at 89° to the line to its nearest atom, an H", "isotope": "17O", "quadrupole_coupling_size_MHz": 10.6, "highest_NQR_line_MHz": 2.84}, "F1": {"Vzz_1e21_V_per_m2": 27.4, "asymmetry": 0.04}, "F2": {"Vzz_1e21_V_per_m2": 27.2, "asymmetry": 0.03}, "F3": {"Vzz_1e21_V_per_m2": 27.1, "asymmetry": 0.05}}}, "structure": {"cell": {"a": 6.997, "b": 4.917, "c": 17.996, "beta": 99.98}, "sites": [["C", "4e", 0.0758, 0.0191, 0.1089], ["C", "4e", 0.0927, 0.5324, 0.5276], ["C", "4e", 0.1697, 0.1075, 0.82], ["C", "4e", 0.3243, 0.1776, 0.3155], ["C", "4e", 0.4299, 0.0993, 0.3944], ["H", "4e", 0.028, 0.2254, 0.1187], ["H", "4e", 0.1337, 0.7448, 0.5215], ["H", "4e", 0.2117, 0.523, 0.6471], ["H", "4e", 0.2127, 0.0914, 0.015], ["H", "4e", 0.2509, -0.0057, 0.2902], ["H", "4e", 0.4773, 0.6239, 0.2454], ["O", "4e", 0.0686, 0.172, 0.8728], ["O", "4e", 0.1488, 0.5921, 0.2802], ["O", "4e", 0.4586, 0.2196, 0.7736], ["F", "4e", 0.3231, 0.5617, 0.9312], ["F", "4e", 0.4057, 0.037, 0.6102], ["F", "4e", 0.4801, 0.1789, 0.937]], "relaxed_in": "r²SCAN+rVV10", "starting_structure": "a measured one from the Crystallography Open Database"}, "ground_state": {"method": "r²SCAN+rVV10", "program": "dft", "energy_above_hull_meV_per_atom": 234, "magnetic_order": "none"}, "notes_on_the_results": {"notes": ["By Löwdin's projections, O1's p orbital along the axis of Vzz holds 1.28 electrons, and the two across it 1.70 each on average; O2's p orbital along the axis of Vzz holds 1.81 electrons, and the two across it 1.48 each on average; O3's p orbital along the axis of Vzz holds 1.92 electrons, and the two across it 1.49 each on average. These counts move charge from anions to cations, so they compare only between sites with like neighbours, and to about 0.03 electron. In our tests such counts followed large changes of a gradient, but not always those of about 10%.", "Where the asymmetry is near 1, Vzz's sign and axis say little.", "The remaining notes are on the crystal's structure and ground state.", "Its volume ends 6% smaller than in the measured structure from which it began. The calculation leaves out thermal and zero-point expansion."]}, "run_times": {"this_property": ["r²SCAN+rVV10 single point with electric field gradients (68 atoms, 72 k-points): 14 s on 16 vCPUs (AMD EPYC).", "r²SCAN+rVV10 single point (68 atoms, 72 k-points): 35 s on 16 vCPUs (AMD EPYC).", "Together these used 13 vCPU-minutes."]}}